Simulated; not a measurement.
{"series": "A free film of antipolar orthorhombic (Pbca) ZrO2 with (010) faces, 6 layers of cations thick, at its crystal's own lattice, with n × (H2O taken up) on each face of the cell", "what_changes": "the number n", "about": "These values are gathered from the members' own records, and the series may have further members that aren't given here. A pair of members is compared in the methods that have both. The methods disagree on it if two put it in opposite orders, each by more than any stated margin, and it's otherwise too close to tell if one is within that margin. Signs are counted likewise. A percentage is null where the mean size is within the margin. Agreement between methods doesn't show that they're right.", "quantities": [{"quantity": "the mean surface energy of its two faces, against free H2O at 0 K, in J/m²", "methods_and_checks": ["Single points, in VASP unless another code is named, on r²SCAN+rVV10 structures that the learned potential PET-MAD searched, at 0 K with static nuclei. One-shot HSE06 is HSE06's energy and levels on r²SCAN+rVV10's orbitals, without self-consistency. r²SCAN+rVV10's adsorption energies of water, with no vibrations, against 10 heats measured on oxides' powders: 39% off on average (our mark is 25%), and 10 are too large in size; the changes between them are 59% off (mark 50%), and 26 of 33 go the right way. This missed our marks. r²SCAN+rVV10's adsorption energies of water and ammonia, with no vibrations, against 6 from thermal desorption off single faces of TiO2 and MgO: 24% off on average (our mark is 25%), and 5 are too large in size; the changes between them are 40% off (mark 50%), and 6 of 6 go the right way. This met our marks. r²SCAN+rVV10's surface energies with water, against 7 measured on powders: 62% off on average (our mark is 25%), and 0 are too large in size; the changes between them are 92% off (mark 50%), and 13 of 17 go the right way. This missed our marks. A search with twice the effort, from another seed, found a lower form, by over 0.02 J/m², in 3 of 34 films with an ending or moved ions that keep their phase. The largest gain was 0.09 J/m², or 8% of their mean surface energy. The records give the forms so found, but a film with no such start may have missed as much."], "members": [{"member": "n = 2", "note": "The bare film that its change counts from is only metastable, 0.05 J/m² over one that has left the phase, in r²SCAN+rVV10.", "r²SCAN+rVV10": 0.544, "r²SCAN": 0.404, "PBEsol": 0.364, "LDA": 0.312, "one-shot HSE06": 0.38}, {"member": "n = 5", "note": "The bare film that its change counts from is only metastable, 0.05 J/m² over one that has left the phase, in r²SCAN+rVV10. Some of its molecules are on no cation, and its levels depend on how those are turned, so they aren't compared.", "r²SCAN+rVV10": -0.274, "r²SCAN": -0.279, "PBEsol": -0.306, "LDA": -0.705, "one-shot HSE06": -0.118}], "agreement": {"margin": 0.02, "all methods": {"on_each_member's_sign": {"agree": 2, "disagree": 0}, "on_each_pair's_order": {"agree": 1, "disagree": 0}}, "r²SCAN against r²SCAN+rVV10": {"on_each_member's_sign": {"agree": 2, "disagree": 0}, "on_each_pair's_order": {"agree": 1, "disagree": 0}, "mean_difference": -0.0725, "mean_absolute_difference_as_percent_of_the_mean_size": 17.7, "mean_absolute_difference_in_changes_between_members_as_percent_of_their_mean_size": 16.5}, "PBEsol against r²SCAN+rVV10": {"on_each_member's_sign": {"agree": 2, "disagree": 0}, "on_each_pair's_order": {"agree": 1, "disagree": 0}, "mean_difference": -0.106, "mean_absolute_difference_as_percent_of_the_mean_size": 25.9, "mean_absolute_difference_in_changes_between_members_as_percent_of_their_mean_size": 18.1}, "LDA against r²SCAN+rVV10": {"on_each_member's_sign": {"agree": 2, "disagree": 0}, "on_each_pair's_order": {"agree": 1, "disagree": 0}, "mean_difference": -0.332, "mean_absolute_difference_as_percent_of_the_mean_size": 81.1, "mean_absolute_difference_in_changes_between_members_as_percent_of_their_mean_size": 24.3}, "one-shot HSE06 against r²SCAN+rVV10": {"on_each_member's_sign": {"agree": 2, "disagree": 0}, "on_each_pair's_order": {"agree": 1, "disagree": 0}, "mean_difference": -0.004, "mean_absolute_difference_as_percent_of_the_mean_size": 39.1, "mean_absolute_difference_in_changes_between_members_as_percent_of_their_mean_size": 39.1}}}, {"quantity": "the film's energy over the compound's usual crystal, against free H2O at 0 K, in meV per cation", "methods_and_checks": ["Single points, in VASP unless another code is named, on r²SCAN+rVV10 structures that the learned potential PET-MAD searched, at 0 K with static nuclei. One-shot HSE06 is HSE06's energy and levels on r²SCAN+rVV10's orbitals, without self-consistency. r²SCAN+rVV10's adsorption energies of water, with no vibrations, against 10 heats measured on oxides' powders: 39% off on average (our mark is 25%), and 10 are too large in size; the changes between them are 59% off (mark 50%), and 26 of 33 go the right way. This missed our marks. r²SCAN+rVV10's adsorption energies of water and ammonia, with no vibrations, against 6 from thermal desorption off single faces of TiO2 and MgO: 24% off on average (our mark is 25%), and 5 are too large in size; the changes between them are 40% off (mark 50%), and 6 of 6 go the right way. This met our marks. r²SCAN+rVV10's surface energies with water, against 7 measured on powders: 62% off on average (our mark is 25%), and 0 are too large in size; the changes between them are 92% off (mark 50%), and 13 of 17 go the right way. This missed our marks. A search with twice the effort, from another seed, found a lower form, by over 0.02 J/m², in 3 of 34 films with an ending or moved ions that keep their phase. The largest gain was 0.09 J/m², or 8% of their mean surface energy. The records give the forms so found, but a film with no such start may have missed as much."], "members": [{"member": "n = 2", "note": "The bare film that its change counts from is only metastable, 0.05 J/m² over one that has left the phase, in r²SCAN+rVV10.", "r²SCAN+rVV10": 166.0, "r²SCAN": 147.3, "PBEsol": 138.1, "LDA": 109.6, "one-shot HSE06": 155.6}, {"member": "n = 5", "note": "The bare film that its change counts from is only metastable, 0.05 J/m² over one that has left the phase, in r²SCAN+rVV10. Some of its molecules are on no cation, and its levels depend on how those are turned, so they aren't compared.", "r²SCAN+rVV10": -51.8, "r²SCAN": -34.5, "PBEsol": -40.3, "LDA": -161.3, "one-shot HSE06": 23.0}], "agreement": {"margin": 3.0, "all methods": {"on_each_member's_sign": {"agree": 1, "disagree": 1}, "on_each_pair's_order": {"agree": 1, "disagree": 0}}, "r²SCAN against r²SCAN+rVV10": {"on_each_member's_sign": {"agree": 2, "disagree": 0}, "on_each_pair's_order": {"agree": 1, "disagree": 0}, "mean_difference": -0.7, "mean_absolute_difference_as_percent_of_the_mean_size": 16.5, "mean_absolute_difference_in_changes_between_members_as_percent_of_their_mean_size": 16.5}, "PBEsol against r²SCAN+rVV10": {"on_each_member's_sign": {"agree": 2, "disagree": 0}, "on_each_pair's_order": {"agree": 1, "disagree": 0}, "mean_difference": -8.2, "mean_absolute_difference_as_percent_of_the_mean_size": 18.1, "mean_absolute_difference_in_changes_between_members_as_percent_of_their_mean_size": 18.1}, "LDA against r²SCAN+rVV10": {"on_each_member's_sign": {"agree": 2, "disagree": 0}, "on_each_pair's_order": {"agree": 1, "disagree": 0}, "mean_difference": -83.0, "mean_absolute_difference_as_percent_of_the_mean_size": 76.2, "mean_absolute_difference_in_changes_between_members_as_percent_of_their_mean_size": 24.4}, "one-shot HSE06 against r²SCAN+rVV10": {"on_each_member's_sign": {"agree": 1, "disagree": 1}, "on_each_pair's_order": {"agree": 1, "disagree": 0}, "mean_difference": 32.2, "mean_absolute_difference_as_percent_of_the_mean_size": 39.1, "mean_absolute_difference_in_changes_between_members_as_percent_of_their_mean_size": 39.1}}}, {"quantity": "the energy of the change from the bare film, against free H2O at 0 K, in eV for each (H2O taken up)", "methods_and_checks": ["Single points, in VASP unless another code is named, on r²SCAN+rVV10 structures that the learned potential PET-MAD searched, at 0 K with static nuclei. One-shot HSE06 is HSE06's energy and levels on r²SCAN+rVV10's orbitals, without self-consistency. r²SCAN+rVV10's adsorption energies of water, with no vibrations, against 10 heats measured on oxides' powders: 39% off on average (our mark is 25%), and 10 are too large in size; the changes between them are 59% off (mark 50%), and 26 of 33 go the right way. This missed our marks. r²SCAN+rVV10's adsorption energies of water and ammonia, with no vibrations, against 6 from thermal desorption off single faces of TiO2 and MgO: 24% off on average (our mark is 25%), and 5 are too large in size; the changes between them are 40% off (mark 50%), and 6 of 6 go the right way. This met our marks. r²SCAN+rVV10's surface energies with water, against 7 measured on powders: 62% off on average (our mark is 25%), and 0 are too large in size; the changes between them are 92% off (mark 50%), and 13 of 17 go the right way. This missed our marks. A search with twice the effort, from another seed, found a lower form, by over 0.02 J/m², in 3 of 34 films with an ending or moved ions that keep their phase. The largest gain was 0.09 J/m², or 8% of their mean surface energy. The records give the forms so found, but a film with no such start may have missed as much."], "members": [{"member": "n = 2", "note": "The bare film that its change counts from is only metastable, 0.05 J/m² over one that has left the phase, in r²SCAN+rVV10.", "r²SCAN+rVV10": -2.286, "r²SCAN": -2.103, "PBEsol": -1.935, "LDA": -2.375, "one-shot HSE06": -1.862}, {"member": "n = 5", "note": "The bare film that its change counts from is only metastable, 0.05 J/m² over one that has left the phase, in r²SCAN+rVV10. Some of its molecules are on no cation, and its levels depend on how those are turned, so they aren't compared.", "r²SCAN+rVV10": -1.437, "r²SCAN": -1.278, "PBEsol": -1.202, "LDA": -1.6, "one-shot HSE06": -1.063}], "agreement": {"margin": 0.03, "all methods": {"on_each_member's_sign": {"agree": 2, "disagree": 0}, "on_each_pair's_order": {"agree": 1, "disagree": 0}}, "r²SCAN against r²SCAN+rVV10": {"on_each_member's_sign": {"agree": 2, "disagree": 0}, "on_each_pair's_order": {"agree": 1, "disagree": 0}, "mean_difference": 0.171, "mean_absolute_difference_as_percent_of_the_mean_size": 9.2, "mean_absolute_difference_in_changes_between_members_as_percent_of_their_mean_size": 2.8}, "PBEsol against r²SCAN+rVV10": {"on_each_member's_sign": {"agree": 2, "disagree": 0}, "on_each_pair's_order": {"agree": 1, "disagree": 0}, "mean_difference": 0.293, "mean_absolute_difference_as_percent_of_the_mean_size": 15.7, "mean_absolute_difference_in_changes_between_members_as_percent_of_their_mean_size": 13.7}, "LDA against r²SCAN+rVV10": {"on_each_member's_sign": {"agree": 2, "disagree": 0}, "on_each_pair's_order": {"agree": 1, "disagree": 0}, "mean_difference": -0.126, "mean_absolute_difference_as_percent_of_the_mean_size": 6.8, "mean_absolute_difference_in_changes_between_members_as_percent_of_their_mean_size": 8.7}, "one-shot HSE06 against r²SCAN+rVV10": {"on_each_member's_sign": {"agree": 2, "disagree": 0}, "on_each_pair's_order": {"agree": 1, "disagree": 0}, "mean_difference": 0.399, "mean_absolute_difference_as_percent_of_the_mean_size": 21.4, "mean_absolute_difference_in_changes_between_members_as_percent_of_their_mean_size": 5.9}}}, {"quantity": "the mean surface stress, in N/m", "methods_and_checks": ["Single points, in VASP unless another code is named, on r²SCAN+rVV10 structures that the learned potential PET-MAD searched, at 0 K with static nuclei. One-shot HSE06 is HSE06's energy and levels on r²SCAN+rVV10's orbitals, without self-consistency. It hasn't been checked against measurements. A search with twice the effort, from another seed, found a lower form, by over 0.02 J/m², in 3 of 34 films with an ending or moved ions that keep their phase. The largest gain was 0.09 J/m², or 8% of their mean surface energy. The records give the forms so found, but a film with no such start may have missed as much."], "members": [{"member": "n = 2", "note": "The bare film that its change counts from is only metastable, 0.05 J/m² over one that has left the phase, in r²SCAN+rVV10.", "r²SCAN+rVV10": -1.14}, {"member": "n = 5", "note": "The bare film that its change counts from is only metastable, 0.05 J/m² over one that has left the phase, in r²SCAN+rVV10. Some of its molecules are on no cation, and its levels depend on how those are turned, so they aren't compared.", "r²SCAN+rVV10": -1.23}]}]}